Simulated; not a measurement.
{"formula": "C2H12Br4HgN2O", "space_group": "P2_1/m", "property": "refractive index and optical absorption", "method": {"name": "r²SCAN+rVV10 by independent particles, moved to HSE06's gap, without excitons, local fields, phonons or spin–orbit coupling", "program": "dft", "known_error": "In our tests on three crystals of molecules or rare-gas atoms the refractive index was 6 to 9% too high, partly because their relaxed cells are denser than the measured ones."}, "notes": ["If p, d or f levels of Hg form a band edge, spin–orbit coupling mixes them, which can shrink the spread between polarisations.", "The onsets rest on HSE06's gap, which is too narrow in such crystals, and leave out excitons, which lower a real edge and so take back much of that error, or reverse it. In our two tests, that gap lay 0.3 and 0.4 eV above the measured edge of absorption.", "The remaining notes are on the crystal's structure and ground state.", "In a crystal of molecules, the gap in r²SCAN+rVV10 was typically 35 to 45% narrower than by G₀W₀ in our tests."], "caution": "Some of these results are doubtful; see the notes after them.", "structure": {"cell": {"a": 6.452, "b": 11.004, "c": 8.254, "beta": 105.39}, "sites": [["N", "4f", 0.1923, 0.0431, 0.2056], ["H", "4f", 0.0611, 0.6816, 0.6105], ["H", "4f", 0.1313, 0.1252, 0.2302], ["H", "4f", 0.1496, 0.5231, 0.2791], ["H", "4f", 0.1674, 0.0834, 0.954], ["H", "4f", 0.2069, 0.5726, 0.0079], ["H", "4f", 0.3581, 0.0488, 0.244], ["Hg", "2e", 0.411, 0.25, 0.7335], ["C", "4f", 0.1203, 0.0098, 0.0248], ["O", "2e", 1.0049, 0.25, 0.3482], ["Br", "2e", 0.4967, 0.25, 0.0691], ["Br", "2e", 0.8237, 0.25, 0.6983], ["Br", "4f", 0.2844, 0.0305, 0.6343]], "relaxed_in": "r²SCAN+rVV10", "starting_structure": "a measured one from the Crystallography Open Database"}, "values": {"refractive_index_at_long_wavelengths": 1.83, "electronic_permittivity": 3.34, "refractive_index_at_589_nm": 1.89, "refractive_index_at_589_nm_by_polarisation": {"at 22° from c": 1.85, "at 38° from a": 1.87, "along b": 1.94}, "birefringence_at_long_wavelengths": 0.077, "birefringence_at_589_nm": 0.087, "abbe_number": 18, "onset_of_direct_absorption_at_1_per_μm_eV": 3.61, "onset_above_band_gap_eV": 0.04, "onset_of_direct_absorption_at_10_per_μm_eV": 3.88, "direct_absorption_at_589_nm_per_μm": 0, "efficiency_of_an_ideal_solar_cell_0.5_μm_thick_by_direct_absorption_percent": 0.8}, "ground_state": {"method": "r²SCAN+rVV10", "program": "dft", "energy_above_hull_meV_per_atom": 71, "magnetic_order": "none"}, "notes_on_the_results": {"notes": ["Every transition is moved up by 0.76 eV, which makes the least direct gap 3.59 eV, as in HSE06. The band gap in HSE06 is 3.57 eV, and without phonons nothing is absorbed between the two.", "The transition across r²SCAN+rVV10's least direct gap, at Γ, is allowed: its Kane energy 2|p|²/m is 1.25 eV, as a mean over polarisations. Another strong transition lies only 0.13 eV higher, and isn't counted.", "Some polarisation reaches 1 per μm at 3.59 eV, and at 3.75 eV all of them do, a spread of 0.16 eV. The first polarisation lies at 47° from c and the last at 30° from a, 89° apart.", "Up to 11 eV, the mean ε₂, smoothed by 0.1 eV, has peaks of 2.7 at 4.4 eV, 1.3 at 5.9 eV and 3.9 at 9.4 eV.", "Spin–orbit coupling, which is left out, narrows the least direct gap by 0.11 eV, and may move the onsets by as much."]}, "run_times": {"this_property": ["HSE06 single point with band energies (44 atoms, 18 k-points, bands at 6 k-points): 22 s on 32 vCPUs (AMD EPYC).", "r²SCAN+rVV10 single point with independent-particle optics (44 atoms, 36 k-points, 18-point k-mesh for the optics, 208 bands, k·p interpolation between the k-points): 31 s on 16 vCPUs (AMD EPYC).", "r²SCAN+rVV10 single point with independent-particle optics (44 atoms, 36 k-points, 1 k-point for the optics, 67 empty bands): 20 s on 16 vCPUs (AMD EPYC).", "Together these used 25 vCPU-minutes."]}}